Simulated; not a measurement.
{"material": "amorphous As₃₀Si₂₄Te₂₆Se₂₀", "nominal_atomic_percent": {"As": 30.0, "Se": 20.0, "Si": 24.0, "Te": 26.0}, "how_its_cells_were_made": "A learned potential (a NEP) cooled 6 melts of about 100 atoms (starting temperature 1200 K) at 0.7 K/ps, under 0.3 GPa, and another, PET-MAD, annealed them. VASP, in r²SCAN+rVV10 without spin, then relaxed each glass's atoms and volume at 0 K. The melts were cooled under a load, which was chosen to bring six trial glasses near their measured densities. So fast a quench leaves more disorder than a real glass has, and the composition may really crystallise or unmix.", "cells": 6, "density": {"method": "The volume that VASP's r²SCAN+rVV10 gave after the learned potential's quench.", "known_error": "It was about 4% under the measured density in 32 chalcogenide glasses and films.", "g_per_cm3": 4.22}, "thermal_conductivity": {"method": "Calculated by the harmonic theory of Allen and Feldman, in r²SCAN+rVV10 without spin, by our plane-wave PAW DFT code. That relaxed each cell's atoms again at its volume, to 0.003 eV/Å, and found its force constants by perturbation theory, at 300 eV and Γ. They were interpolated to 4×4×4 wavevectors, with the long-ranged forces of the Born charges. A mode's diffusivity sums its couplings to the others by the heat flux, and we gave that sum's delta function a Gaussian's standard deviation of 0.44 to 0.46 meV, which is four spacings of the lower half of the modes. The modes have Bose–Einstein statistics, and the structure is frozen at every temperature. Anharmonicity, the long free paths of sound waves, any electrons' heat and a film's interfaces are left out.", "known_error": "It usually reads low, and it failed its check on changes. For about 35 chalcogenide glasses and films at room temperature, it gave a median of about 0.75 of the measured value, and 0.6 to 1.15 for eight in ten. Most bulk selenides read about 0.7, as did Ge₂Sb₂Te₅, the best-measured film, while one laboratory's films and two Te-rich glasses mostly read high. It followed the changes among bulk Ge–Ga–Se glasses, but among like tellurides it did worse than assuming none. Other temperatures are unchecked, and many such glasses soften or crystallise below 600 K.", "numerical_tests": "In tests on about ten chalcogenide cells, another k-point moved the value at 300 K by up to 4%, and the recommended 500 eV by about 1% at most. Leaving out the Born charges' forces lowered it by 2 to 6%. VASP's force constants, with our own sum, gave 7% more in one cell. Twice the atoms moved GeSe₂'s by −1 ± 3%.", "at_300_k_w_per_m_k": 0.13, "its_standard_error_over_the_cells": 0.004, "by_cell_at_300_k_w_per_m_k": {"1": 0.14, "2": 0.136, "3": 0.134, "4": 0.113, "5": 0.129, "6": 0.127}, "thermal_diffusivity_at_300_k_mm2_per_s": 0.105, "by_temperature_w_per_m_k": {"100 K": 0.116, "150 K": 0.123, "200 K": 0.127, "250 K": 0.129, "300 K": 0.13, "400 K": 0.131, "500 K": 0.132, "600 K": 0.132}}, "minimum_thermal_conductivity": {"method": "Cahill and Pohl's formula, for comparison, with the speeds of sound from Voigt's averages of VASP's r²SCAN+rVV10 elastic constants. For those a learned potential proposed how the ions follow a strain.", "known_error": "It reads high. For about 35 chalcogenides, the value at 300 K was a median 1.3 times the measured one, and 1.1 to 2.1 for eight in ten. Such cells' Young's moduli average about 14% under the measured ones, so the speeds are probably a little low.", "longitudinal_and_transverse_speeds_km_per_s": [2.44, 1.33], "at_300_k_w_per_m_k": 0.28, "at_high_temperature_w_per_m_k": 0.29}, "thermodynamics": {"method": "Our harmonic sums over the same r²SCAN+rVV10 modes of our DFT code, at constant volume.", "known_error": "They weren't checked against measurements. They leave out anharmonicity, expansion, the glass transition and the configurational entropy.", "heat_capacity_j_per_g_k": {"100 K": 0.199, "150 K": 0.243, "200 K": 0.268, "250 K": 0.283, "300 K": 0.293, "400 K": 0.303, "500 K": 0.309, "600 K": 0.312}, "vibrational_entropy_at_300_k_j_per_k_and_mole_of_atoms": 37.8, "zero_point_energy_mev_per_atom": 33.2}, "vibrations": {"method": "Our sums over the same harmonic r²SCAN+rVV10 modes and Allen–Feldman diffusivities of our DFT code, with the cells pooled. A participation ratio is 1 where all atoms share a mode's energy equally.", "known_error": "They weren't checked against measurements. In four cells of various glasses, VASP's wavenumbers agreed within about 5 cm⁻¹ (root mean square). So small a cell describes the lowest band poorly, and overstates a localised mode's participation ratio.", "columns": ["per cent of the modes", "their mean diffusivity in mm²/s", "per cent of the conductivity at 300 K", "their mean participation ratio at Γ", "per cent of the infrared intensity at Γ, by the Born charges of every cell"], "by_wavenumber_per_cm": {"0 to 50": [14.3, 0.305, 45.2, 0.32, 1.2], "50 to 100": [23.4, 0.151, 36.3, 0.37, 4.8], "100 to 150": [15.4, 0.068, 10.6, 0.29, 4.5], "150 to 200": [11.4, 0.018, 2.0, 0.12, 4.9], "200 to 250": [10.9, 0.008, 0.8, 0.06, 4.2], "250 to 300": [1.7, 0.003, 0.0, 0.04, 1.9], "300 to 350": [4.8, 0.018, 0.7, 0.05, 21.8], "350 to 400": [9.9, 0.039, 3.1, 0.08, 40.7], "400 to 450": [6.1, 0.023, 1.0, 0.07, 12.4], "450 to 500": [1.7, 0.009, 0.1, 0.04, 3.5], "500 to 550": [0.4, 0.0, 0.0, 0.02, 0.3]}}, "dielectric_response": {"method": "Perturbation theory in r²SCAN+rVV10 by our DFT code, on one shifted k-point, with the ions' part from the harmonic modes at Γ. One soft mode can dominate that part in a cell, so these are medians over every cell.", "known_error": "These weren't checked against measurements, and defect levels in a quenched cell's gap can inflate them. In 99 chalcogenide cells the electronic constant was a median 6% above that of a method in VASP, and the static one 9%. In cells 2, 3 and 5, the program warned that the k-points may be too few for this response.", "electronic_dielectric_constant": 8.88, "static_dielectric_constant": 11.7, "mean_born_charges_e": {"As": 0.06, "Se": -1.42, "Si": 1.9, "Te": -0.69}}, "run_times": ["r²SCAN+rVV10 relaxation, perturbation theory with a field and Allen–Feldman sums in our DFT code, 6 runs (100 atoms): 874 to 1,375 s each on 16 vCPUs (AMD EPYC)."]}